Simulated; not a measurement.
{"formula": "GaAl4Sb5", "space_group": "Imm2", "property": "point defect", "of": {"defect": "O on Sb's site", "site": ["Sb", "4d", 0, 0.0994, 0.7503]}, "method": {"name": "r²SCAN+rVV10 supercell at one k-point, searched from several starting structures in PBEsol, corrected for its size, and set against HSE06's band edges", "program": "VASP 6.6.1, with our DFT code for the band edges and the permittivity, and pydefect 0.10.1 for the correction", "known_error": "Twenty donors' levels were 0.15 eV from measured ones on average, but the seven deeper than 0.1 eV were 0.4 off and the worst 1.4; formation energies were 0.5 eV off for Schottky and Frenkel pairs, nearly all in halides, and a like calculation of neutral oxygen vacancies was 0.8 eV off."}, "notes": ["Charges from +1 to −3 were calculated, in a supercell of 50 atoms whose images lie 10.7 Å apart. There, at one mean-value k-point, away from Γ, VASP relaxed 20 defect structures with PBEsol, and then, with r²SCAN+rVV10, the best at each charge that the defect held. A relaxation stops, often at its first step in the second functional, once it is predicted to gain under 4 meV more in the first or 8 meV in the second, and that gain is counted. One that runs out of steps may have up to 50 meV left. The size correction (after Kumagai and Oba) uses a static permittivity of 12.2 to 12.3 by axis. Of three sites it is on the one that is lowest at a charge of +1, by 0.06 and 0.64 eV in PBEsol. Its other charges were started only there, and on another site its levels may differ.", "O₂ is taken as no richer than at 1000 K and 1 bar, and all else is at 0 K.", "The remaining notes are on the crystal's structure and ground state.", "The gap in r²SCAN+rVV10 is typically 20 to 30% too narrow, by our tests.", "With spin–orbit coupling a gap in r²SCAN+rVV10 is usually too narrow, so it needn't be nearer the real one than the gap without."], "caution": "Some of these results are doubtful; see the notes after them.", "structure": {"cell": {"a": 4.35, "b": 21.729, "c": 6.142}, "sites": [["Ga", "2a", 0, 0, 0], ["Al", "4d", 0, 0.1996, 0.0005], ["Al", "4d", 0, 0.4004, 0.0001], ["Sb", "2b", 0, 0.5, 0.7476], ["Sb", "4d", 0, 0.0994, 0.7503], ["Sb", "4d", 0, 0.2999, 0.7506]], "relaxed_in": "r²SCAN+rVV10", "starting_structure": "a calculated one from the Materials Project"}, "values": {"host_band_gap_eV": 1.6, "stable_charges": [1, -1], "further_charges_may_be_stable": true, "transition_levels": [{"charges": "+1/-1", "above_valence_band_eV": 0.49, "below_conduction_band_eV": 1.11}], "formation_energy_with_fermi_level_at_valence_band_top_eV": {"+1": 2.75, "0": 3.31, "-1": 3.74, "-2": 5.52, "-3": 7.09}, "formation_energy_with_fermi_level_in_mid_gap_eV": 2.94, "growth_for_these_energies": {"favours_the_defect": "most", "chemical_potentials_from_elements_at_0_K_eV": {"O": -5.57, "Sb": -0.41}, "in_equilibrium_with": ["elemental Ga", "solid AlSb from the Materials Project", "solid Al₂O₃ from the Materials Project"]}, "capture_of_a_carrier": {"charge_before": 1, "captures": "electron", "zero_phonon_line_eV": 1.04, "relaxation_energy_eV": 0.32, "mean_phonon_energy_meV": 16, "huang_rhys_factor": 20.6, "classical_barrier_to_nonradiative_capture_eV": 0.41, "emission_peak_if_radiative_eV": 0.72, "emission_width_at_300_K_eV": 0.31}}, "ground_state": {"method": "r²SCAN+rVV10", "program": "our DFT code", "energy_above_hull_meV_per_atom": 1, "magnetic_order": "none"}, "notes_on_the_results": {"notes": ["Aligned by the mean electrostatic potential, HSE06's valence-band top lies 0.19 eV below r²SCAN+rVV10's, and its conduction-band bottom 0.15 eV above r²SCAN+rVV10's, whose gap is 1.26 eV with the supercell's settings. These values leave out spin–orbit coupling, which narrows the ground state's gap by 0.22 eV. Unless it is said below, a deep level stays put while those edges move, so its depth changes by that edge's shift.", "The level (+1/−1) takes more than one electron at once, but there the charge 0 lies 0.06 eV higher, so near that a negative U isn't shown.", "At a charge of +1, it has 3 Al at 1.93 Å, where Sb had 1 Ga at 2.65 Å and 3 Al at 2.66 Å (of which 1 Ga is now 3.92 Å away), and lies 0.7 Å off the site. At a charge of −1, it has 3 Al at 1.86 to 1.95 Å, where Sb had 1 Ga at 2.65 Å and 3 Al at 2.66 Å (of which 1 Ga is now 3.17 Å away), and lies 0.9 Å off the site, and one Al atom has moved 1.1 Å towards the defect's site.", "At a charge of −3 it or the atoms near it can rearrange, but the best such structure that was found misses being stable by 0.15 eV where it comes nearest: it has 2 Al at 1.71 to 1.73 Å, where Sb had 1 Ga at 2.65 Å and 3 Al at 2.66 Å (of which 1 Ga is now 3.02 Å away and 1 Al is now 3.27 Å away), and lies 1.4 Å off the site, and one Al atom has moved 1.2 Å towards the defect's site.", "These energies put the crystal 1 meV per atom above its competing phases of other formulas, which is within the functional's error, so it is taken as level with them, which narrows the chemical potentials' range or fixes them.", "At a charge of +1 the defect can capture an electron from the conduction-band bottom, which frees 1.04 eV. The atoms then move, by 5.7 amu^½ Å in mass-weighted distance, and give 0.32 eV to phonons, so the emission peaks at 0.72 eV. By the forces that set off that motion, the phonons' mean energy is 16 meV, and so the Huang–Rhys factor is 21. That makes the band 0.17 eV wide at half its height in the cold, and 0.31 eV at 300 K. The two states' parabolas cross 0.41 eV up, which is the classical barrier to capture without light. Any error in HSE06's gap passes into these energies. This capture is at the level (+1/0), 0.56 eV above the valence-band top and 1.04 eV below the conduction-band bottom. That isn't among the levels above, since the state at a charge of 0 misses being stable by 0.06 eV where it comes nearest. In that state, with one unpaired electron and 43% of the atoms' spin on one Ga, it has 3 Al at 1.91 Å, where Sb had 1 Ga at 2.65 Å and 3 Al at 2.66 Å (of which 1 Ga is now 3.34 Å away), and lies 0.7 Å off the site. Stiff modes rule the phonons' mean energy, so the Huang–Rhys factor is a lower bound. In our tests in GaN, this method's emission peaks were 0.15 to 0.9 eV too low.", "At a charge of −2, where it isn't stable, the last carriers may be the band's own, which only so small a cell holds near the defect. The size correction reaches 1.7 eV, so the energy at a charge of −3 is less sure. Only the nearest neighbours are listed, so longer bonds may be left out."]}, "run_times": {"this_property": ["Our DFT code, r²SCAN single point, 2 runs (10 atoms): 7 s (36 k-points) and 18 s (200 k-points) on 4 vCPUs (Intel Xeon).", "Our DFT code, r²SCAN single point with band energies, 4 runs (10 atoms): from 9 s (36 k-points, bands at 10 k-points) to 20 s (36 k-points, bands at 62 k-points) on 4 vCPUs, summing to 60 s.", "Our DFT code, HSE06 single point with band energies (10 atoms, 64 k-points, bands at 3 k-points): 2.0 min on 16 vCPUs (AMD EPYC).", "Our DFT code, r²SCAN DFPT Γ-point phonons, permittivity and Born charges with their ground state (10 atoms, 64 k-points, 432-point k-mesh for the density and further k-points of its own for the field's response): 2.0 min on 16 vCPUs (AMD EPYC).", "pydefect, finite-size charge corrections, 22 runs: 2 to 3 s each on 4 vCPUs, summing to 52 s.", "Its runs, timed or not, include those on the perfect crystal, and any on an element, but not those behind its hull of competing phases."]}}